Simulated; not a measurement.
{"formula": "Na3Mn2SbO6", "space_group": "C2/m", "property": "magnetocrystalline anisotropy and orbital moments", "method": {"name": "r²SCAN with spin–orbit coupling, in the projected form, by second variation", "program": "dft", "known_error": "On insulators with first-row d³ or high-spin d⁵ ions in our tests, it missed the measured anisotropy by up to 0.35 meV per magnetic atom. On eight of those in the DFT code, second variation missed by up to 0.13 meV, which was half of that crystal's measured value, and gave the wrong sign for one with a tiny anisotropy. r²SCAN has no unique form for spins that can tilt. On 60 random magnets with small cells, in the DFT code but with older PAW data and coarser k-meshes, the spin–orbit part in its multicollinear form, which we trust less, differed from the projected form's by a median of 21%, and had the other sign for 6. In the projected form, second variation came within 10% of self-consistent runs for 56 of the 58 of those that had both."}, "notes": ["Spin–orbit coupling is added to the collinear state by second variation. In r²SCAN the spin moments within atomic spheres are Mn ±4.22 μB. This calculation leaves out the U, so its moments and gap differ from the ground state's. Without spin–orbit coupling, and on a rough k-mesh, the gap is about 1.3 eV.", "The anisotropy is for 0 K, and includes the dipolar energy. We haven't tested the orbital moments against measurements.", "The remaining notes are on the crystal's structure and ground state.", "In our tests on oxides of divalent Mn or Ni, the gap in r²SCAN with a U was mostly too narrow, by up to 1.8 eV.", "r²SCAN+U can choose the wrong magnetic order, or give one to a crystal that really has none."], "caution": "Some of these results are doubtful; see the notes after them.", "structure": {"cell": {"a": 5.502, "b": 9.498, "c": 5.689, "beta": 109.13}, "sites": [["Na", "2a", 0, 0, 0], ["Na", "4g", 0, 0.3285, 0], ["Mn", "4h", 0, 0.1663, 0.5], ["Sb", "2d", 0, 0.5, 0.5], ["O", "4i", 0.2651, 0, 0.7063], ["O", "8j", 0.2224, 0.3471, 0.7102]], "relaxed_in": "r²SCAN+U (U = 1.7 eV on Mn)", "starting_structure": "a measured one from the Crystallography Open Database"}, "values": {"anisotropy_constant_MJ_per_m3": 0.086, "anisotropy_energy_meV_per_magnetic_atom": 0.038, "easy_axis": "[0.31 0 1]", "hard_axis": "b", "direction_is_clear_of_the_known_error": false, "orbital_moments_μB": {"spins along [0.31 0 1]": {"Mn": 0.002}, "spins along [1 0 0.03]": {"Mn": 0.002}}}, "ground_state": {"method": "r²SCAN+U", "program": "dft", "energy_above_hull_meV_per_atom": 0, "magnetic_order": "antiferromagnetic"}, "notes_on_the_results": {"notes": ["In the calculated order, spins are opposed in all of the Mn–Mn pairs at 3.16 Å and in all at 3.18 Å. The real crystal's pattern can be another.", "The easiest direction comes out as [0.31 0 1]. Spins along [1 0 0.03] cost 0.0379 meV per magnetic atom more, and along b, the hardest, 0.0404. The barrier between the first two is K = 0.086 MJ/m³. K is less than semilocal functionals usually miss by in an insulator, so which direction is easier isn't settled.", "In meV per magnetic atom, the energy along [1 0 0.03] less that along [0.31 0 1] is made of −0.023 from spin–orbit coupling in second variation and +0.061 from the dipolar fields between the atoms (without a sample's shape). Half the change in each element's spin–orbit energy is Na +0.000, Mn −0.023, Sb −0.003, O +0.002. That splits what two elements cause together equally between them, and would add up to the first part if second order were exact.", "Orbital moments are means over a site's atoms, projected on orthogonalised (Löwdin) atomic orbitals, in second variation, and positive where parallel to the atom's spin.", "The dipolar part is summed over the spin density of the run without spin–orbit coupling. It leaves out each atom's field on itself, taking an atom to be all the points that lie nearest to it. With touching spheres as the atoms, it would be +0.068 meV per magnetic atom, in place of +0.061.", "In its projected form, r²SCAN sees the spin density only along the direction that is being tested, so a tilt of the spins away from that direction has no exchange field.", "The finest k-mesh has 512 points, with a smearing of 0.05 eV. The directions are compared by their free energies at that smearing. The PAW data and the cutoff, of 594 eV, are the defaults of the DFT code."]}, "run_times": {"this_property": ["r²SCAN single point (12 atoms, 64 k-points, spin-polarised): 25 s on 4 vCPUs (Intel Xeon).", "NumPy and SciPy, dipolar sum over the spin density: 11 s on 4 vCPUs (Intel Xeon).", "r²SCAN single point with force-theorem magnetic anisotropy, continued from the converged state, 2 runs (12 atoms, 64 k-points, spin-polarised): 61 s and 3.2 min (512-point k-mesh for the non-self-consistent bands) on 4 vCPUs (Intel Xeon).", "Together these used 19 vCPU-minutes."]}}